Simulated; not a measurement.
{"formula": "Bi2O2S", "space_group": "Pnnm", "property": "orbital make-up of the electronic states", "method": {"name": "r²SCAN, with Löwdin's projections of the states", "program": "our DFT code", "known_error": "In our tests on 61 crystals, our DFT code and VASP agreed within 0.05 eV on a centre and 1 point on a share nine times in ten, but another choice of orbitals often changes a share by 10 to 60% of itself, and typically moves a centre by 0.1 eV, or by 0.3 for an early metal's d and 0.7 for a metal's p."}, "notes": ["Our DFT code projects the states on free atoms' orbitals, made orthogonal by Löwdin's method, and our own script averages over energy, so counts and shares are approximate.", "A shell's centre is the mean energy of the middle 80% of its filled states, over all its element's atoms, and its marks are the means around their 10% and 90% points. Its count includes its share of the bonds, so a formally empty shell has one too.", "What a shell has below the lowest energy that is counted, as in the 2s bands of N, O and F, is left out, so its count can be short.", "Energies are from the valence-band top, and states are counted down to −12 eV, or −17 for Bi 6s. A shell may have gaps between its marks, so its centre is a mean and needn't be a level. Weight in a distant band can pull a mark far out, and the centre too.", "The shares of the highest filled and the lowest empty state are means over any states that are degenerate with them. Those within 0.3 eV can differ, since a flatter band nearby can outweigh that state.", "The rest of the states lies in shells that aren't named, such as most elements' outer s, or in no orbital, as between the atoms.", "These states are calculated without spin–orbit coupling, which would split Bi 6p.", "The remaining notes are on the crystal's structure and ground state.", "Without spin–orbit coupling, the gap in r²SCAN of a compound of Pb, Bi or Po can be far wider than the real one, as it is in PbTe and Bi₂Te₃.", "With spin–orbit coupling a gap in r²SCAN is usually too narrow, so it needn't be nearer the real one than the gap without."], "structure": {"cell": {"a": 3.92, "b": 11.965, "c": 3.849}, "sites": [["Bi", "4g", 0.1111, 0.3556, 0], ["O", "4g", 0.4232, 0.7486, 0], ["S", "2a", 0, 0, 0]], "relaxed_in": "r²SCAN", "starting_structure": "a calculated one from the Materials Project"}, "values": {"filled_shells": {"Bi 6s": {"electrons_per_atom": 1.8, "centre_eV": -9.1, "lower_mark_eV": -11.3, "upper_mark_eV": -1.7}, "Bi 6p": {"electrons_per_atom": 1.5, "centre_eV": -4.02, "lower_mark_eV": -6.8, "upper_mark_eV": -1.6}, "O 2p": {"electrons_per_atom": 4.9, "centre_eV": -3.54, "lower_mark_eV": -6.8, "upper_mark_eV": -1.4}, "S 3p": {"electrons_per_atom": 4.9, "centre_eV": -1.19, "lower_mark_eV": -3.9, "upper_mark_eV": -0.3}}, "shares_within_0.3_eV_of_the_valence_band_top_percent": {"S 3p": 66, "O 2p": 18, "Bi 6s": 12, "Bi 6p": 2, "the rest": 2}, "shares_within_0.3_eV_of_the_conduction_band_bottom_percent": {"Bi 6p": 70, "O 2p": 4, "S 3p": 3, "Bi 6s": 2, "the rest": 21}, "shares_of_the_highest_filled_state_percent": {"S 3p": 54, "O 2p": 25, "Bi 6s": 18, "Bi 6p": 1, "the rest": 1}, "shares_of_the_lowest_empty_state_percent": {"Bi 6p": 75, "Bi 6s": 1, "O 2p": 1, "the rest": 23}}, "ground_state": {"method": "r²SCAN", "program": "our DFT code", "energy_above_hull_meV_per_atom": 0, "magnetic_order": "none"}, "run_times": {"this_property": ["Our DFT code, r²SCAN single point with density of states (10 atoms, 147 k-points, 1,050-point k-mesh for the density of states): 7 s on 16 vCPUs (AMD EPYC)."]}}